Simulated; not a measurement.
{"title": "InCH₃(g) + H* → InH(CH₃)*, at a surface In atom on H-covered InN(0001)", "sort": "insertion in a surface bond", "process": "epitaxy on InN from the vapour, or its doping, pretreatment or contamination", "equation": "InCH₃(g) + H* → InH(CH₃)*", "surface": "H-covered InN(0001): the face that ends in In. Three top atoms in four bear H. The site is a surface In atom. In the equation, * marks a group on the surface.", "molecules": ["monomethylindium"], "series": [{"series": "insertion in a surface bond, as the crystal changes (reaction: InCH₃(g) + H* → InH(CH₃)*; face: (0001); cover of the other sites: H)", "what_changes": "the crystal", "here": "InN, at a surface In atom, with one top atom in four uncovered"}, {"series": "insertion in a surface bond, as the reaction changes (crystal: InN; face: (0001); cover of the other sites: H; at a surface In atom, with one top atom in four uncovered)", "what_changes": "the reaction", "here": "InCH₃(g) + H* → InH(CH₃)*"}, {"series": "insertion in a surface bond, as the face changes (reaction: InCH₃(g) + H* → InH(CH₃)*; crystal: InN; cover of the other sites: H)", "what_changes": "the face", "here": "(0001), at a surface In atom, with one top atom in four uncovered"}], "method": {"slab": "The slab has 8 atomic layers, and was built at the bulk's r²SCAN+rVV10 lattice constants. Its lowest two layers are held, as is the underside's ending of H on three dangling bonds in four and BF₃ on the fourth. The top's reconstruction and cover were chosen, and weren't tested against others. For this record DFT relaxed all but the 45 held atoms of the slab's 126 (In₄₈B₃N₄₈H₁₈F₉), in a periodic cell of 12.25 by 12.25 Å at 120° (1.30 nm²) that is 30 Å high.", "dft": "Plane-wave PAW DFT in our DFT code, with a cutoff of 570 eV (around which the plane waves fade out), a 2×2 mesh of k-points shifted from Γ by 0.5 and 0.5 of a step, Gaussian smearing of 0.02 eV and a dipole correction. Each gas is one molecule in a box, at the same cutoff. Structures were converged on r²SCAN+rVV10's own forces, to 0.03 eV/Å unless a doubt says otherwise, by our optimiser, in which a learned potential only chooses the next point. Each energy is then a single point with a search for lower electronic states, magnetic ones included. The values in HSE06-D3(BJ), rev-vdW-DF2, RPBE and ωB97M-V are such single points on r²SCAN+rVV10's structures, and not those methods' own minima or saddles. RPBE has no dispersion term, so can put a state that dispersion binds, as it does a large adsorbed molecule, far too high.", "search": "Paths were searched with the potential PET-MAD (PET-MAD-S 1.6, learned from r²SCAN without spin), with D3(BJ) added. From 1 choice of reacting atoms it relaxed 132 poses with the bonds half made, tried to climb from 22 of them to saddles, and drove the bonds from 26 other starts, and found 26 paths, repeats included. 2 of the lowest paths were then tried in DFT. The record gives one that runs downhill from the gas if there is one, and otherwise the lowest, preferring those without side reactions. A lower path, or another reaction altogether, may exist. Any barrier between the gas and the path's start wasn't searched for in DFT.", "zero_point_terms": "They are harmonic, from the vibrations of 10 atoms at and around the reacting bonds, with all the others held. Each is for r²SCAN+rVV10's own states, and needn't suit a method whose value is between others."}, "known_errors": ["This sort of step hasn't been checked against measurements. Where 17 of our saddles' energies from the gas were set against experiments, mostly for small molecules on silicon and metals, r²SCAN+rVV10 was off by 0.38 eV on average (70% of their mean size), and too low in 16. On the same structures the error was 0.30 eV (55%) in rev-vdW-DF2, 0.28 eV (51%) in RPBE.", "In 94 random steps of this kind, a second search with two to four times the tries found a path more than 0.1 eV lower, or one with no barrier, in 6, where barriers averaged 1.0 eV. Six slower ones hadn't ended, and neither search can find a mechanism that wasn't among its routes.", "On our structures, mostly of non-metals, VASP's single points repeated 133 of r²SCAN+rVV10's barriers to 0.008 eV on average (1% of their mean size), and 159 reaction energies to 0.012 eV (1%). A finer k-mesh moved such values by under 0.01 eV on average (under 1%), and by 0.17 eV at most.", "Energies are electronic ones, extrapolated to no smearing, with no zero-point, thermal or entropy terms and no spin–orbit coupling. They hold for this slab and coverage, and the slab's size wasn't varied for this case."], "reacting_bonds": {"site_and_mechanism": "the In atom enters the In–H bond", "bonds_to_form": ["In127–In6", "In127–H125"], "bonds_to_break": ["In6–H125"]}, "outcome": "No stable product was found. The atoms were dragged into the product's bonding, and fell out of it when they were let go.", "values": [{"quantity": "barrier", "definition": "No saddle was found, in r²SCAN+rVV10. The other methods didn't test that.", "eV": null}, {"quantity": "adsorption energy", "definition": "The energy of the path's start less that of the reactants apart. It's negative where the gas binds, before it reacts. Only places near the reacting sites were searched.", "eV": {"r²SCAN+rVV10": -2.39, "HSE06-D3(BJ)": -2.42, "rev-vdW-DF2": -1.99, "RPBE": -1.43, "ωB97M-V": -2.21}, "agreement": "The slab's 4 methods with dispersion agree on the sign, and span 0.43 eV, or 18% of r²SCAN+rVV10's value. RPBE, without dispersion, has the same sign as r²SCAN+rVV10.", "zero_point_term_to_add_eV": {"r²SCAN+rVV10": 0.09}}], "states": {"about": "All of these are r²SCAN+rVV10's, unless a key names another method. An atom's number is its place in the cell, and a bonded neighbour is any atom within about 1.3 times the sum of the covalent radii, which at a saddle can be a mere contact. Energies count from the surface before the step, with any arriving gas far away. Stiff vibrations are the harmonic ones above 1300 cm⁻¹, of the atoms around the reacting bonds alone. A slab's gap and edges are those of the whole thin slab at its k-points, surface states and underside included, so they aren't the material's own. Those points omit Γ, so they can overstate even the slab's gap, and serve only to compare states. Where a molecule has no bound empty level, its LUMO is a state of its box. The dipole is the whole cell's, and is positive where its positive end is on top.", "in_order": [{"state": "the surface before the step", "is": "a minimum", "lengths_Å": {"In6–H125": 1.73}, "stiff_vibrations_per_cm": [1778], "bonded_neighbours_Å": {"In6": "H125 1.73, N17 2.18, N16 2.20, N20 2.20", "H125": "In6 1.73"}, "bader_charges_e": {"In6": 1.39, "H125": -0.34}, "gap_eV": {"r²SCAN+rVV10": 1.37, "HSE06-D3(BJ)": 1.99}, "band_edges_from_the_vacuum_eV": {"r²SCAN+rVV10": {"highest_filled": -6.63, "lowest_empty": -5.27}, "HSE06-D3(BJ)": {"highest_filled": -7.07, "lowest_empty": -5.08}}, "dipole_e_Å": 0.76}, {"state": "the arriving gas", "is": "a molecule of InCH₃", "stiff_vibrations_per_cm": [1430, 1431, 2988, 3074, 3076], "bonded_neighbours_Å": {"In127": "C128 2.23"}, "bader_charges_e": {"In127": 0.51}, "homo_lumo_gap_eV": {"r²SCAN+rVV10": 2.76, "HSE06-D3(BJ)": 3.22}}, {"state": "the path's start", "is": "a minimum", "energy_eV": -2.39, "lengths_Å": {"In127–In6": 3.45, "In127–H125": 2.1, "In6–H125": 1.85}, "stiff_vibrations_per_cm": [1384, 1445, 1446, 3049, 3145, 3151], "bonded_neighbours_Å": {"In6": "H125 1.85, N16 2.15, N17 2.16, N20 2.17", "H125": "In6 1.85, In127 2.10", "In127": "H126 2.10, H125 2.10, C128 2.15, In1 2.79"}, "bader_charges_e": {"In6": 1.46, "H125": -0.44, "In127": 0.79, "sum over the atoms from the gas": 0.48}, "gap_eV": {"r²SCAN+rVV10": 1.21, "HSE06-D3(BJ)": 1.69}, "dipole_e_Å": 1.18, "other_bonds_since_the_reactants": "In1–In127 and H126–In127 formed"}, {"state": "the path's end", "is": "no minimum, but the point to which the atoms were dragged", "energy_eV": -2.05, "lengths_Å": {"In127–In6": 3.25, "In127–H125": 1.88, "In6–H125": 2.25}, "other_bonds_since_the_reactants": "In1–In127 and H126–In127 formed"}]}, "structures": {"about": "Positions in Å of the reacting groups and the atoms that hold them, with the vacuum along +z. The slab is periodic in its plane, so two bonded atoms may be printed a cell apart. The minima and saddles are r²SCAN+rVV10's.", "the path's start": "In1 4.08 0.01 17.35; In6 4.08 3.48 17.23; N16 5.13 1.76 16.51; N17 2.03 3.55 16.53; N20 5.12 5.27 16.59; H125 3.91 3.14 19.04; H126 1.45 1.72 19.04; In127 3.37 1.24 19.75; C128 3.13 1.69 21.84; H129 4.12 1.89 22.27; H130 2.50 2.57 21.95; H131 2.68 0.84 22.35"}, "run_times": ["relaxations with the learned potential PET-MAD and D3(BJ) (126 atoms): 32 s on 8 vCPUs (Intel Xeon).", "search for the step's paths with the learned potential PET-MAD and D3(BJ) (131 atoms): 2,139 s on 16 vCPUs (AMD EPYC).", "r²SCAN+rVV10 relaxation in our DFT code, with the learned potential PET-MAD choosing the steps, 3 runs (126 to 131 atoms): 122 to 670 s each on 16 vCPUs (AMD EPYC, Intel Xeon).", "r²SCAN+rVV10 single point in our DFT code, with a search for lower electronic states, 5 runs (126 to 131 atoms): 216 to 541 s each on 16 vCPUs (AMD EPYC, Intel Xeon).", "r²SCAN+rVV10 relaxation of a molecule in our DFT code, with the learned potential PET-MAD choosing the steps (5 atoms): 23 s on 8 vCPUs (AMD EPYC).", "r²SCAN+rVV10 single point of a molecule in our DFT code, with a search for lower electronic states (5 atoms): 34 s on 8 vCPUs (AMD EPYC).", "r²SCAN+rVV10 search for saddles and their ends in our DFT code, with the learned potential PET-MAD choosing the steps (131 atoms): 1,119 s on 16 vCPUs (AMD EPYC).", "rev-vdW-DF2 single point of a molecule in our DFT code, with a search for lower electronic states (5 atoms): 37 s on 8 vCPUs (Intel Xeon).", "RPBE single point of a molecule in our DFT code, with a search for lower electronic states (5 atoms): 22 s on 8 vCPUs (Intel Xeon).", "HSE06-D3(BJ) single point of a molecule in our DFT code, with a search for lower electronic states (5 atoms): 44 s on 8 vCPUs (Intel Xeon).", "ωB97M-V single point of a molecule in our DFT code, with a search for lower electronic states (5 atoms): 108 s on 8 vCPUs (Intel Xeon).", "rev-vdW-DF2 single point in our DFT code, with a search for lower electronic states, 2 runs (126 to 131 atoms): 189 to 325 s each on 16 vCPUs (AMD EPYC).", "RPBE single point in our DFT code, with a search for lower electronic states, 2 runs (126 to 131 atoms): 146 to 263 s each on 16 vCPUs (AMD EPYC, Intel Xeon).", "HSE06-D3(BJ) single point in our DFT code, with a search for lower electronic states, 2 runs (126 to 131 atoms): 2,058 to 2,280 s each on 16 vCPUs (AMD EPYC, Intel Xeon).", "a run of our DFT code that needed more memory, 2 runs (126 to 131 atoms): 1,178 to 1,898 s each on 16 vCPUs (AMD EPYC, Intel Xeon).", "ωB97M-V single point in our DFT code, with a search for lower electronic states (126 atoms): 89 s on one H100.", "ωB97M-V single point in our DFT code, with a search for lower electronic states (131 atoms): 2,602 s on 32 vCPUs (AMD EPYC).", "r²SCAN+rVV10 force constants by finite differences in our DFT code (5 atoms): 134 s on 8 vCPUs (Intel Xeon).", "r²SCAN+rVV10 force constants by finite differences in our DFT code, 2 runs (126 to 131 atoms): 1,597 to 3,081 s each on 16 vCPUs (AMD EPYC, Intel Xeon)."]}